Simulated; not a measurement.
{"formula": "ThRu4P12", "space_group": "Im-3", "property": "effective masses", "method": {"name": "r²SCAN without spin–orbit coupling or phonons, as the bare bands' conductivity masses, averaged over each edge's carriers at 300 K", "program": "The DFT code and BoltzTraP2 26.3.1", "known_error": "We have no test on the bands of thorium, whose masses depend strongly on the functional."}, "notes": ["The distance to the next band is the least at one k-point, among the states within 0.1 eV of the edge.", "In reality an actinide's 5f bands are much changed by spin–orbit coupling and by correlation, which are left out, so the figures for any edge that is made of them are only a rough guide."], "caution": "Some of these results are doubtful; see the notes after them.", "values": {"electron_mass_mₑ": 1.1, "electron_density_of_states_mass_mₑ": 4.8, "effective_density_of_conduction_states_at_300_K_per_cm3": 2.6e+20, "conduction_bottom_at": "N", "distance_to_the_next_conduction_band_eV": 0.11, "hole_mass_mₑ": 0.28, "hole_density_of_states_mass_mₑ": 0.27, "effective_density_of_valence_states_at_300_K_per_cm3": 3.5e+18, "valence_top_at": "Γ", "distance_to_the_next_valence_band_eV": 0.85}, "structure": {"cell": {"a": 8.074}, "sites": [["Th", "2a", 0, 0, 0], ["Ru", "8c", 0.25, 0.25, 0.25], ["P", "24g", 0, 0.144, 0.3557]], "relaxed_in": "r²SCAN", "starting_structure": "a calculated one from the Materials Project"}, "ground_state": {"method": "r²SCAN", "program": "dft", "energy_above_hull_meV_per_atom": 0, "magnetic_order": "none"}, "notes_on_the_results": {"notes": ["The gap of these bands, 0.22 eV, is well under HSE06's with spin–orbit coupling, 0.37, but HSE06 can overstate the gaps of such compounds, so either may be the nearer.", "The remaining notes are on the crystal's structure and ground state.", "In r²SCAN, a gap as narrow as this crystal's is often half the real one, or less."]}, "run_times": {"this_property": ["r²SCAN single point with band energies (17 atoms, 5×5×5 k-mesh, bands at 18 k-points): 12 s on 4 vCPUs (AMD EPYC).", "r²SCAN single point with band energies, 5 runs (17 atoms, 5×5×5 k-mesh): from 9 s (bands at 181 k-points) to 17 s (bands at 320 k-points) on 16 vCPUs (AMD EPYC), summing to 69 s.", "BoltzTraP2, band interpolation and Boltzmann transport (17 atoms, 3 bands, 527 irreducible k-points): 12 s on 4 vCPUs (AMD EPYC).", "Together these used 20 vCPU-minutes."]}}